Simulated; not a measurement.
{"formula": "Sr2In3PaSe6", "space_group": "C2/m", "property": "orbital make-up of the electronic states", "method": {"name": "r²SCAN+rVV10, with Löwdin's projections of the states", "program": "our DFT code", "known_error": "In our tests on 61 crystals, our DFT code and VASP agreed within 0.05 eV on a centre and 1 point on a share nine times in ten, but another choice of orbitals often changes a share by 10 to 60% of itself, and typically moves a centre by 0.1 eV, or by 0.3 for an early metal's d and 0.7 for a metal's p."}, "notes": ["Our DFT code projects the states on free atoms' orbitals, made orthogonal by Löwdin's method, and our own script averages over energy, so counts and shares are approximate.", "A shell's centre is the mean energy of the middle 80% of its filled states, over all its element's atoms, and its marks are the means around their 10% and 90% points. Its count includes its share of the bonds, so a formally empty shell has one too.", "Energies are from the valence-band top, and states are counted down to −12 eV, or −17 for In 5s, In 5p, Pa 6d and Se 4p. A shell may have gaps between its marks, so its centre is a mean and needn't be a level. Weight in a distant band can pull a mark far out, and the centre too.", "In reality the 5f states of Pa are much changed by spin–orbit coupling and by correlation, which are left out, so their figures are only a rough guide.", "The shares of the highest filled and the lowest empty state are means over any states that are degenerate with them. Those within 0.3 eV can differ, since a flatter band nearby can outweigh that state.", "The rest of the states lies in shells that aren't named, such as most elements' outer s, or in no orbital, as between the atoms. Most metals' empty p shells aren't projected on, so their neighbours' counts and shares take in part of that weight.", "The empty d shell of Sr is projected on for the shares, and not for the counts.", "The d shells of Sr and Pa are wide enough to take in part of the neighbours' states, so their weight in the filled states can be too high.", "These states are calculated without spin–orbit coupling, which would split In 5p and Se 4p.", "The remaining notes are on the crystal's structure and ground state.", "Few compounds of Pa have been made, so a missing competing phase is likelier than usual.", "With spin–orbit coupling a gap in r²SCAN+rVV10 is usually too narrow, so it needn't be nearer the real one than the gap without."], "caution": "The crystal's structure or ground state is in some doubt; see the notes after the results.", "structure": {"cell": {"a": 7.516, "b": 12.934, "c": 7.889, "beta": 107.93}, "sites": [["Sr", "4g", 0, 0.166, 0], ["In", "2c", 0, 0, 0.5], ["In", "4h", 0, 0.3332, 0.5], ["Pa", "2b", 0, 0.5, 0], ["Se", "4i", 0.2748, 0, 0.2286], ["Se", "8j", 0.2222, 0.3501, 0.2158]], "relaxed_in": "r²SCAN+rVV10", "starting_structure": "a calculated one from the Alexandria database"}, "values": {"filled_shells": {"In 5s": {"electrons_per_atom": 1.9, "centre_eV": -2.99, "lower_mark_eV": -5.0, "upper_mark_eV": -0.4}, "In 5p": {"electrons_per_atom": 1.0, "centre_eV": null, "lower_mark_eV": null, "upper_mark_eV": -1.9}, "Pa 6d": {"electrons_per_atom": 2.8, "centre_eV": null, "lower_mark_eV": null, "upper_mark_eV": -1.0}, "Pa 5f": {"electrons_per_atom": 1.6, "centre_eV": -1.45, "lower_mark_eV": -2.7, "upper_mark_eV": -0.3}, "Se 4p": {"electrons_per_atom": 4.7, "centre_eV": -2.42, "lower_mark_eV": -4.1, "upper_mark_eV": -1.3}}, "shares_within_0.3_eV_of_the_valence_band_top_percent": {"Se 4p": 37, "In 5s": 32, "Pa 5f": 23, "Sr 4d": 2, "Pa 6d": 2, "In 5p": 1, "the rest": 4}, "shares_within_0.3_eV_of_the_conduction_band_bottom_percent": {"Pa 5f": 91, "In 5p": 3, "Sr 4d": 3, "Se 4p": 2, "the rest": 1}, "shares_of_the_highest_filled_state_percent": {"Pa 5f": 40, "Se 4p": 31, "In 5s": 24, "In 5p": 2, "the rest": 3}, "shares_of_the_lowest_empty_state_percent": {"Pa 5f": 92, "Sr 4d": 5, "In 5p": 2, "the rest": 1}}, "ground_state": {"method": "r²SCAN+rVV10", "program": "our DFT code", "energy_above_hull_meV_per_atom": 72, "magnetic_order": "none"}, "notes_on_the_results": {"notes": ["Part of In 5p lies far down, among the s bands, which pull its lower mark down to −12.4 eV, and can pull its centre too, which comes out at −4.12 eV, so neither is given as a value.", "Part of Pa 6d lies far down, among the s bands, which pull its lower mark down to −12.6 eV, and can pull its centre too, which comes out at −4.17 eV, so neither is given as a value.", "The remaining notes are on the crystal's structure and ground state.", "At its size, the gap in r²SCAN+rVV10 is typically 20 to 40% too narrow, by our tests, and can be under half the real one."]}, "run_times": {"this_property": ["Our DFT code, r²SCAN+rVV10 single point with density of states, 2 runs (12 atoms, 4×4×4 k-mesh, 648-point k-mesh for the density of states): 92 to 97 s each on 16 vCPUs (Intel Xeon).", "Of these, the runs added for the analysis of the shells (methods run: r²SCAN+rVV10) used 25 vCPU-minutes.", "Of these, the runs added for the analysis of the band edges (methods run: r²SCAN+rVV10) used 26 vCPU-minutes.", "A calculation may also rest on runs that weren't added for it."]}}